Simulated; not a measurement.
{"formula": "C5H10N7NaO2", "space_group": "P-1", "property": "surface energy and band edges", "of": {"face": "(0 1 0)", "termination": "H, with O at 0.43 Å beneath it as cut"}, "method": {"name": "r²SCAN+rVV10 on a slab, with HSE06 for the band edges that are marked so", "program": "dft", "known_error": "In our tests on ten faces, ionisation energies were on average 0.4 eV off in HSE06 and 0.8 in r²SCAN, and up to 1.1 and 1.7 too low (MgO), and seven faces' affinities 0.3 and 0.4 eV off on average, and up to 0.9 and 1.2; the surface energy is untested."}, "notes": ["The band edges are the crystal's own, and leave out the face's states in the gap.", "Layers, chains or molecules can stay where the learned potential left them, with forces under the limit, so the outer atoms' moves are unsure.", "The cut isn't flat, but goes round some atoms.", "The cut breaks 3.4 Na–N (2.45 Å) and 3.4 Na–O (2.38 Å) bonds per nm², besides 3.4 H···N (1.85 Å) hydrogen bonds, for the two new faces together.", "The slab is bare and stoichiometric. A learned potential (PET-OMat) chose its cut and starting positions, from which r²SCAN+rVV10 relaxed it, with its middle held. A reconstruction may have been missed.", "The remaining notes are on the crystal's structure and ground state.", "The gap in r²SCAN+rVV10 is typically 20 to 30% too narrow, by our tests."], "caution": "Some of these results are doubtful; see the notes after them.", "structure": {"cell": {"a": 6.919, "b": 8.124, "c": 8.423, "alpha": 92.73, "beta": 91.83, "gamma": 106.25}, "sites": [["Na", "2i", 0.1352, 0.0807, 0.1683], ["C", "2i", 0.1984, 0.5624, 0.6797], ["C", "2i", 0.2136, 0.3475, 0.8823], ["C", "2i", 0.25, 0.5137, 0.0864], ["C", "2i", 0.3953, 0.7599, 0.484], ["C", "2i", 0.4031, 0.676, 0.6363], ["O", "2i", 0.108, 0.1899, 0.4185], ["O", "2i", 0.2013, 0.9516, 0.9245], ["N", "2i", 0.2122, 0.5029, 0.8383], ["N", "2i", 0.2363, 0.6122, 0.9685], ["N", "2i", 0.2369, 0.349, 0.0395], ["N", "2i", 0.2374, 0.8051, 0.4249], ["N", "2i", 0.3004, 0.8854, 0.2929], ["N", "2i", 0.4477, 0.1908, 0.6083], ["N", "2i", 0.4881, 0.8877, 0.2735], ["H", "2i", -0.0154, 0.1799, 0.4772], ["H", "2i", 0.0851, 0.6326, 0.6789], ["H", "2i", 0.1466, 0.4491, 0.5979], ["H", "2i", 0.2094, 0.1768, 0.4972], ["H", "2i", 0.2009, 0.2409, 0.7975], ["H", "2i", 0.2182, 0.8393, 0.9482], ["H", "2i", 0.2679, 0.5618, 0.2092], ["H", "2i", 0.32, 1.0073, 0.8649], ["H", "2i", 0.4585, 0.776, 0.7319], ["H", "2i", 0.5122, 0.6014, 0.63]], "relaxed_in": "r²SCAN+rVV10", "starting_structure": "a measured one from the Crystallography Open Database", "slab": {"atoms": 150, "thickness_A": 23.4, "surface_cell": {"a": 6.92, "b": 8.42, "gamma": 88.2}}}, "values": {"surface_energy_J_per_m2": 0.33, "ionisation_energy_eV": 7.03, "electron_affinity_eV": 1.7, "ionisation_energy_hse06_eV": 7.55, "electron_affinity_hse06_eV": 1.19, "gap_at_face_eV": 5.2, "filled_surface_states_above_valence_top_eV": 0.14, "tensile_surface_stress_averaged_over_directions_N_per_m": 0.1, "outer_atoms_move_out_from_slab_middle_A": {"H": -0.27}}, "ground_state": {"method": "r²SCAN+rVV10", "program": "dft", "energy_above_hull_meV_per_atom": 188, "magnetic_order": "none"}, "notes_on_the_results": {"notes": ["Relaxing moves H atoms by up to 2.0 Å, so the values are of a face that has rearranged, and may no longer end as it was cut.", "Another cut of this face gives 0.29 J/m².", "The remaining notes are on the crystal's structure and ground state.", "Its volume ends 5% smaller than in the measured structure from which it began. The calculation leaves out thermal and zero-point expansion."]}, "run_times": {"this_property": ["The learned potential PET-OMat, first guess at the structure, which DFT may not use (50 atoms): 22 s on 4 vCPUs (Intel Xeon).", "The learned potential PET-OMat, screening and relaxations of candidate slabs, 5 runs: from 8 s (at most 128 atoms) to 12 min (at most 200 atoms, 8 faces) on 16 vCPUs, summing to 39 min.", "r²SCAN+rVV10 relaxation in a fixed cell, 12 runs (cell with vacuum): from 37 s (100 atoms, 6 k-points, 11 steps) to 3.7 min (100 atoms, 6 k-points, 18 steps) on 16 vCPUs, summing to 15 min.", "r²SCAN+rVV10 single point, 21 runs: from 7 s (50 atoms, 36 k-points) to 1.7 min (200 atoms, 6 k-points, cell with vacuum) on 16 vCPUs, summing to 10 min.", "r²SCAN+rVV10 single point with band energies, 8 runs: from 6 s (50 atoms, 12 k-points, bands at 1 k-point) to 2.6 min (150 atoms, 9 k-points, bands at 20 k-points, cell with vacuum) on 16 vCPUs, summing to 9.9 min.", "HSE06 single point with band energies (50 atoms, 12 k-points, bands at 4 k-points): 19 s on 16 vCPUs (Intel Xeon).", "HSE06 single point, 6 runs (4 k-points, cell with vacuum): from 58 s (100 atoms) to 4.2 min (150 atoms) on 16 vCPUs, summing to 11 min.", "Together these used 23 vCPU-hours.", "These runs were for 6 cuts of its faces together."]}}